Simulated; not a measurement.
{"material": "amorphous Be₂Nd₂O₅ on GaN", "family": "amorphous insulators on GaN and silicon carbide", "design": {"channel": "GaN", "host": "Be", "guest": "Nd", "share": 0.5, "nitrogen": 0}, "what": "one periodic stack of amorphous Be₂Nd₂O₅ and GaN(0001), with two interfaces", "formula": "Be26Ga120Nd26H18N120O74", "method": "Quenched from the melt with the learned potential PET-MAD, and partly relaxed in r²SCAN (our DFT code) with the channel's inner planes held. The barriers use this stack's line-up, HSE06 edges for the channel, and dielectric-dependent PBE0 edges for the vibrating glass. The channel is two mirrored halves, whose backs are capped with hydrogen and face each other across a gap.", "check_against_measurements": {"summary": "Barriers for holes were compared with 18 photoemission values from three groups, mostly of simple oxides on GaN. A change of insulator within one group's values was 0.63 eV off, against 1.03 eV for predicting no change, but among the metal oxides alone it was hardly better than predicting no change. Barriers for electrons failed the same check (1.6 eV off, no better than no change), and oxynitrides, the interface's own dipole and the other properties are unchecked.", "properties": {"barrier for holes": {"bar": "missed, with an error in a change of 0.63 eV, where 0.5 was allowed and predicting no change gives 1.03", "least_change_taken_as_resolved": "0.65 eV"}}, "failed": {"barrier for electrons": "an error in a change of 1.63 eV, against a bar of 0.50 and 1.60 for predicting no change"}}, "known_limit": "Against 12 measured cases on GaN and SiC, ten of this method's conduction edges were within about 0.8 eV, as often high as low. MgO's was about 3 eV too low, and that of an oxide of Al and Ti 1.5 eV too high. So a change in the barrier for electrons between insulators was no better than predicting none. Where our DFT code holds a lanthanide's 4f shell in the core, it uses pslibrary's PAW files with an added f projector. That projector was set by agreement with VASP, so a repeat in VASP isn't wholly independent.", "caveats": ["The learned potential treated Nd as La. DFT has Nd with its 4f shell in the core, so the edges leave out any 4f levels.", "By our own rule, a cell is partly crystallised if its cations' strongest Bragg peak is over half a perfect crystal's. Glassy ones have 0.15 to 0.4 of it, and some lie between.", "The hybrid's gaps of these glasses can miss those of real films by about 2 eV either way. Silica's is 9.9 eV against a measured 8.9 (Afanas'ev and Stesmans, 2000), and MgO's barriers on GaN are 2.3 eV for holes and 0.1 for electrons, against a measured 1.2 and 2.8 (Supardan and colleagues, 2019)."], "quench_ps": 13.8, "partly_crystallised": false, "strongest_bragg_peak_of_the_cations": 0.144, "barriers_ev": {"electrons": 1.403, "holes": 1.305}, "r2scan_gap_at_one_k_point_ev": 2.41, "largest_force_left_ev_angstrom": 0.104, "structure_from_learned_potential": {"lattice_angstrom": [[9.567, 5.524, 0.0], [-9.567, 5.524, 0.0], [0.0, 0.0, 46.213]], "sites_fractional": [["Ga", 0.9995, 0.5025, 0.6074], ["Ga", 0.1596, 0.8304, 0.6055], ["Ga", 0.9992, 0.9977, 0.607], ["Ga", 0.1554, 0.3308, 0.609], ["Ga", 0.3281, 0.6704, 0.6037], ["Ga", 0.3301, 0.1654, 0.6053], ["Ga", 0.4924, 0.4969, 0.6097], ["Ga", 0.6664, 0.8336, 0.608], ["Ga", 0.4934, 0.9989, 0.607], ["Ga", 0.6636, 0.3351, 0.6059], ["Ga", 0.8273, 0.6655, 0.6081], ["Ga", 0.8273, 0.1675, 0.6046], ["N", 0.16, 0.6662, 0.5911], ["N", 0.3278, 0.9965, 0.5926], ["N", 0.1629, 0.1686, 0.5938], ["N", 0.326, 0.4973, 0.5948], ["N", 0.5025, 0.8372, 0.5933], ["N", 0.4971, 0.3356, 0.5933], ["N", 0.6586, 0.6632, 0.594], ["N", 0.8328, 0.0008, 0.5939], ["N", 0.6598, 0.166, 0.592], ["N", 0.832, 0.5015, 0.594], ["N", 0.9924, 0.8301, 0.5927], ["N", 0.9947, 0.3341, 0.593], ["Ga", 0.1652, 0.6665, 0.5499], ["Ga", 0.3329, 0.9992, 0.5506], ["Ga", 0.1658, 0.1672, 0.5512], ["Ga", 0.3327, 0.4987, 0.5516], ["Ga", 0.5015, 0.8348, 0.5509], ["Ga", 0.5, 0.3344, 0.551], ["Ga", 0.6653, 0.6658, 0.5516], ["Ga", 0.8333, 0.9995, 0.5511], ["Ga", 0.6654, 0.1665, 0.5503], ["Ga", 0.8339, 0.5008, 0.5513], ["Ga", 0.9987, 0.8326, 0.5508], ["Ga", 0.0002, 0.3342, 0.5508], ["N", 0.0, 0.5, 0.5371], ["N", 0.1667, 0.8333, 0.5371], ["N", 0.0, 0.0, 0.5371], ["N", 0.1667, 0.3333, 0.5371], ["N", 0.3333, 0.6667, 0.5371], ["N", 0.3333, 0.1667, 0.5371], ["N", 0.5, 0.5, 0.5371], ["N", 0.6667, 0.8333, 0.5371], ["N", 0.5, 0.0, 0.5371], ["N", 0.6667, 0.3333, 0.5371], ["N", 0.8333, 0.6667, 0.5371], ["N", 0.8333, 0.1667, 0.5371], ["Ga", 0.0, 0.5, 0.4947], ["Ga", 0.1667, 0.8333, 0.4947], ["Ga", 0.0, 0.0, 0.4947], ["Ga", 0.1667, 0.3333, 0.4947], ["Ga", 0.3333, 0.6667, 0.4947], ["Ga", 0.3333, 0.1667, 0.4947], ["Ga", 0.5, 0.5, 0.4947], ["Ga", 0.6667, 0.8333, 0.4947], ["Ga", 0.5, 0.0, 0.4947], ["Ga", 0.6667, 0.3333, 0.4947], ["Ga", 0.8333, 0.6667, 0.4947], ["Ga", 0.8333, 0.1667, 0.4947], ["N", 0.1667, 0.6667, 0.4809], ["N", 0.3333, 1.0, 0.4809], ["N", 0.1667, 0.1667, 0.4809], ["N", 0.3333, 0.5, 0.4809], ["N", 0.5, 0.8333, 0.4809], ["N", 0.5, 0.3333, 0.4809], ["N", 0.6667, 0.6667, 0.4809], ["N", 0.8333, 1.0, 0.4809], ["N", 0.6667, 0.1667, 0.4809], ["N", 0.8333, 0.5, 0.4809], ["N", 0.0, 0.8333, 0.4809], ["N", 1.0, 0.3333, 0.4809], ["Ga", 0.1667, 0.6667, 0.4385], ["Ga", 0.3333, 1.0, 0.4385], ["Ga", 0.1667, 0.1667, 0.4385], ["Ga", 0.3333, 0.5, 0.4385], ["Ga", 0.5, 0.8333, 0.4385], ["Ga", 0.5, 0.3333, 0.4385], ["Ga", 0.6667, 0.6667, 0.4385], ["Ga", 0.8333, 1.0, 0.4385], ["Ga", 0.6667, 0.1667, 0.4385], ["Ga", 0.8333, 0.5, 0.4385], ["Ga", 0.0, 0.8333, 0.4385], ["Ga", 1.0, 0.3333, 0.4385], ["N", 0.0, 0.5, 0.4247], ["N", 0.1667, 0.8333, 0.4247], ["N", 0.0, 0.0, 0.4247], ["N", 0.1667, 0.3333, 0.4247], ["N", 0.3333, 0.6667, 0.4247], ["N", 0.3333, 0.1667, 0.4247], ["N", 0.5, 0.5, 0.4247], ["N", 0.6667, 0.8333, 0.4247], ["N", 0.5, 0.0, 0.4247], ["N", 0.6667, 0.3333, 0.4247], ["N", 0.8333, 0.6667, 0.4247], ["N", 0.8333, 0.1667, 0.4247], ["Ga", 0.0, 0.5, 0.3823], ["Ga", 0.1667, 0.8333, 0.3823], ["Ga", 0.0, 0.0, 0.3823], ["Ga", 0.1667, 0.3333, 0.3823], ["Ga", 0.3333, 0.6667, 0.3823], ["Ga", 0.3333, 0.1667, 0.3823], ["Ga", 0.5, 0.5, 0.3823], ["Ga", 0.6667, 0.8333, 0.3823], ["Ga", 0.5, 0.0, 0.3823], ["Ga", 0.6667, 0.3333, 0.3823], ["Ga", 0.8333, 0.6667, 0.3823], ["Ga", 0.8333, 0.1667, 0.3823], ["N", 0.1667, 0.6667, 0.3685], ["N", 0.3333, 1.0, 0.3685], ["N", 0.1667, 0.1667, 0.3685], ["N", 0.3333, 0.5, 0.3685], ["N", 0.5, 0.8333, 0.3685], ["N", 0.5, 0.3333, 0.3685], ["N", 0.6667, 0.6667, 0.3685], ["N", 0.8333, 1.0, 0.3685], ["N", 0.6667, 0.1667, 0.3685], ["N", 0.8333, 0.5, 0.3685], ["N", 0.0, 0.8333, 0.3685], ["N", 1.0, 0.3333, 0.3685], ["H", 0.3333, 1.0, 0.3464], ["H", 0.1667, 0.1667, 0.3464], ["H", 0.3333, 0.5, 0.3464], ["H", 0.5, 0.8333, 0.3464], ["H", 0.6667, 0.6667, 0.3464], ["H", 0.6667, 0.1667, 0.3464], ["H", 0.8333, 0.5, 0.3464], ["H", 0.0, 0.8333, 0.3464], ["H", 1.0, 0.3333, 0.3464], ["Ga", 0.0048, 0.4996, 0.0005], ["Ga", 0.1665, 0.8285, 0.0001], ["Ga", 0.005, 0.9957, 0.9988], ["Ga", 0.1685, 0.3327, 0.0033], ["Ga", 0.332, 0.6625, 0.0017], ["Ga", 0.3372, 0.1646, 0.0], ["Ga", 0.4998, 0.4989, 0.0019], ["Ga", 0.6727, 0.8308, 0.9996], ["Ga", 0.5051, 0.9927, 0.999], ["Ga", 0.6696, 0.332, 0.9966], ["Ga", 0.8371, 0.6659, 0.0015], ["Ga", 0.8397, 0.1725, 0.0006], ["N", 0.1685, 0.6653, 0.0151], ["N", 0.3372, 0.9959, 0.0127], ["N", 0.169, 0.1638, 0.0136], ["N", 0.3344, 0.4988, 0.0158], ["N", 0.5038, 0.8274, 0.0136], ["N", 0.5044, 0.3327, 0.0131], ["N", 0.6687, 0.6642, 0.0145], ["N", 0.8382, 0.0012, 0.0125], ["N", 0.6677, 0.165, 0.0127], ["N", 0.8351, 0.4965, 0.0129], ["N", 0.0031, 0.8327, 0.0149], ["N", 0.0035, 0.3351, 0.0158], ["Ga", 0.1666, 0.6665, 0.0567], ["Ga", 0.3339, 0.999, 0.0556], ["Ga", 0.1668, 0.1656, 0.0562], ["Ga", 0.3336, 0.5003, 0.0573], ["Ga", 0.5008, 0.8328, 0.0561], ["Ga", 0.5012, 0.3332, 0.0558], ["Ga", 0.667, 0.6667, 0.0565], ["Ga", 0.8344, 0.0003, 0.0555], ["Ga", 0.6666, 0.1669, 0.0554], ["Ga", 0.8331, 0.4988, 0.0557], ["Ga", 0.0007, 0.8337, 0.0565], ["Ga", 0.0002, 0.3339, 0.0571], ["N", 0.0, 0.5, 0.07], ["N", 0.1667, 0.8333, 0.07], ["N", 0.0, 0.0, 0.07], ["N", 0.1667, 0.3333, 0.07], ["N", 0.3333, 0.6667, 0.07], ["N", 0.3333, 0.1667, 0.07], ["N", 0.5, 0.5, 0.07], ["N", 0.6667, 0.8333, 0.07], ["N", 0.5, 0.0, 0.07], ["N", 0.6667, 0.3333, 0.07], ["N", 0.8333, 0.6667, 0.07], ["N", 0.8333, 0.1667, 0.07], ["Ga", 0.0, 0.5, 0.1124], ["Ga", 0.1667, 0.8333, 0.1124], ["Ga", 0.0, 0.0, 0.1124], ["Ga", 0.1667, 0.3333, 0.1124], ["Ga", 0.3333, 0.6667, 0.1124], ["Ga", 0.3333, 0.1667, 0.1124], ["Ga", 0.5, 0.5, 0.1124], ["Ga", 0.6667, 0.8333, 0.1124], ["Ga", 0.5, 0.0, 0.1124], ["Ga", 0.6667, 0.3333, 0.1124], ["Ga", 0.8333, 0.6667, 0.1124], ["Ga", 0.8333, 0.1667, 0.1124], ["N", 0.1667, 0.6667, 0.1263], ["N", 0.3333, 1.0, 0.1263], ["N", 0.1667, 0.1667, 0.1263], ["N", 0.3333, 0.5, 0.1263], ["N", 0.5, 0.8333, 0.1263], ["N", 0.5, 0.3333, 0.1263], ["N", 0.6667, 0.6667, 0.1263], ["N", 0.8333, 1.0, 0.1263], ["N", 0.6667, 0.1667, 0.1263], ["N", 0.8333, 0.5, 0.1263], ["N", 0.0, 0.8333, 0.1263], ["N", 1.0, 0.3333, 0.1263], ["Ga", 0.1667, 0.6667, 0.1686], ["Ga", 0.3333, 1.0, 0.1686], ["Ga", 0.1667, 0.1667, 0.1686], ["Ga", 0.3333, 0.5, 0.1686], ["Ga", 0.5, 0.8333, 0.1686], ["Ga", 0.5, 0.3333, 0.1686], ["Ga", 0.6667, 0.6667, 0.1686], ["Ga", 0.8333, 1.0, 0.1686], ["Ga", 0.6667, 0.1667, 0.1686], ["Ga", 0.8333, 0.5, 0.1686], ["Ga", 0.0, 0.8333, 0.1686], ["Ga", 1.0, 0.3333, 0.1686], ["N", 0.0, 0.5, 0.1824], ["N", 0.1667, 0.8333, 0.1824], ["N", 0.0, 0.0, 0.1824], ["N", 0.1667, 0.3333, 0.1824], ["N", 0.3333, 0.6667, 0.1824], ["N", 0.3333, 0.1667, 0.1824], ["N", 0.5, 0.5, 0.1824], ["N", 0.6667, 0.8333, 0.1824], ["N", 0.5, 0.0, 0.1824], ["N", 0.6667, 0.3333, 0.1824], ["N", 0.8333, 0.6667, 0.1824], ["N", 0.8333, 0.1667, 0.1824], ["Ga", 0.0, 0.5, 0.2248], ["Ga", 0.1667, 0.8333, 0.2248], ["Ga", 0.0, 0.0, 0.2248], ["Ga", 0.1667, 0.3333, 0.2248], ["Ga", 0.3333, 0.6667, 0.2248], ["Ga", 0.3333, 0.1667, 0.2248], ["Ga", 0.5, 0.5, 0.2248], ["Ga", 0.6667, 0.8333, 0.2248], ["Ga", 0.5, 0.0, 0.2248], ["Ga", 0.6667, 0.3333, 0.2248], ["Ga", 0.8333, 0.6667, 0.2248], ["Ga", 0.8333, 0.1667, 0.2248], ["N", 0.1667, 0.6667, 0.2386], ["N", 0.3333, 1.0, 0.2386], ["N", 0.1667, 0.1667, 0.2386], ["N", 0.3333, 0.5, 0.2386], ["N", 0.5, 0.8333, 0.2386], ["N", 0.5, 0.3333, 0.2386], ["N", 0.6667, 0.6667, 0.2386], ["N", 0.8333, 1.0, 0.2386], ["N", 0.6667, 0.1667, 0.2386], ["N", 0.8333, 0.5, 0.2386], ["N", 0.0, 0.8333, 0.2386], ["N", 1.0, 0.3333, 0.2386], ["H", 0.3333, 1.0, 0.2607], ["H", 0.1667, 0.1667, 0.2607], ["H", 0.3333, 0.5, 0.2607], ["H", 0.5, 0.8333, 0.2607], ["H", 0.6667, 0.6667, 0.2607], ["H", 0.6667, 0.1667, 0.2607], ["H", 0.8333, 0.5, 0.2607], ["H", 0.0, 0.8333, 0.2607], ["H", 1.0, 0.3333, 0.2607], ["O", 0.7956, 0.1665, 0.6446], ["O", 0.2725, 0.4597, 0.7044], ["O", 0.5585, 0.2597, 0.8293], ["O", 0.9945, 0.4908, 0.7552], ["O", 0.8845, 0.2167, 0.9621], ["Be", 0.7452, 0.7461, 0.6623], ["O", 0.7046, 0.2832, 0.7344], ["O", 0.683, 0.8324, 0.6485], ["O", 0.6441, 0.6261, 0.919], ["O", 0.3424, 0.1646, 0.9602], ["O", 0.0397, 0.5217, 0.6471], ["Be", 0.4347, 0.1228, 0.6601], ["O", 0.1379, 0.8126, 0.6455], ["O", 0.1439, 0.6927, 0.8006], ["Be", 0.1576, 0.6556, 0.9487], ["O", 0.4274, 0.9026, 0.8963], ["Nd", 0.8733, 0.0608, 0.6748], ["Be", 0.034, 0.3503, 0.95], ["Be", 0.9973, 0.8093, 0.9496], ["O", 0.1273, 0.7815, 0.9615], ["Be", 0.7891, 0.7191, 0.7245], ["O", 0.3049, 0.0853, 0.8111], ["O", 0.9629, 0.8049, 0.834], ["O", 0.3523, 0.4865, 0.9183], ["O", 0.8343, 0.6274, 0.7901], ["O", 0.0147, 0.3971, 0.8427], ["Nd", 0.5949, 0.3941, 0.8703], ["O", 0.4767, 0.9829, 0.8255], ["Be", 0.1701, 0.1386, 0.7637], ["Nd", 0.7901, 0.3728, 0.7786], ["O", 0.4373, 0.1477, 0.6928], ["O", 0.7984, 0.6559, 0.6478], ["Nd", 0.0327, 0.6165, 0.8459], ["Be", 0.2803, 0.7793, 0.8838], ["O", 0.4964, 0.6023, 0.8005], ["Nd", 0.1822, 0.0388, 0.8579], ["Nd", 0.4287, 0.6585, 0.6753], ["O", 0.5152, 0.0184, 0.74], ["O", 0.2696, 0.2982, 0.7645], ["Be", 0.7184, 0.5731, 0.7626], ["O", 0.4771, 0.7716, 0.7199], ["O", 0.7867, 0.5743, 0.7305], ["O", 0.3177, 0.709, 0.6415], ["Nd", 0.874, 0.051, 0.9305], ["Nd", 0.2985, 0.8996, 0.7103], ["O", 0.0347, 0.048, 0.894], ["O", 0.6963, 0.6285, 0.84], ["O", 0.6886, 0.8672, 0.7948], ["Nd", 0.8584, 0.4281, 0.9216], ["Nd", 0.9831, 0.1995, 0.8179], ["Be", 0.3106, 0.4966, 0.9526], ["Be", 0.0699, 0.9857, 0.7195], ["Be", 0.4985, 0.5248, 0.9307], ["Be", 0.0414, 0.396, 0.6634], ["O", 0.3649, 0.1964, 0.8943], ["Nd", 0.8233, 0.7818, 0.8815], ["O", 0.0188, 0.9772, 0.9587], ["O", 0.6667, 0.2387, 0.8957], ["O", 0.6774, 0.6954, 0.7559], ["Be", 0.6959, 0.8875, 0.8273], ["O", 0.1892, 0.2502, 0.8406], ["O", 0.5909, 0.4175, 0.7718], ["Be", 0.6645, 0.1343, 0.7291], ["O", 0.8818, 0.2108, 0.7734], ["O", 0.6917, 0.8204, 0.9592], ["O", 0.672, 0.3262, 0.9565], ["Be", 0.1429, 0.6265, 0.7672], ["O", 0.8029, 0.022, 0.8418], ["O", 0.9821, 0.7851, 0.9157], ["O", 0.1647, 0.674, 0.9138], ["Be", 0.4484, 0.1035, 0.8202], ["Be", 0.7222, 0.7024, 0.9483], ["Be", 0.0887, 0.9101, 0.6602], ["O", 0.3019, 0.6391, 0.961], ["O", 0.5171, 0.9664, 0.9595], ["Be", 0.63, 0.7158, 0.786], ["O", 0.2673, 0.6672, 0.859], ["Nd", 0.6231, 0.0365, 0.8662], ["O", 0.257, 0.5778, 0.7674], ["O", 0.1745, 0.3543, 0.9628], ["O", 0.1476, 0.748, 0.745], ["Nd", 0.8313, 0.9788, 0.7551], ["O", 0.0406, 0.1221, 0.7146], ["O", 0.5112, 0.0459, 0.6471], ["O", 0.8408, 0.6872, 0.9619], ["O", 0.4657, 0.5136, 0.9632], ["O", 0.1715, 0.8311, 0.8752], ["O", 0.4674, 0.3944, 0.712], ["Nd", 0.4931, 0.7844, 0.9282], ["Nd", 0.2119, 0.437, 0.8739], ["Nd", 0.4276, 0.5487, 0.7441], ["O", 0.9324, 0.8575, 0.7345], ["Nd", 0.2626, 0.2583, 0.6806], ["O", 0.3321, 0.1559, 0.6446], ["Be", 0.5636, 0.9221, 0.7256], ["O", 0.6636, 0.3155, 0.6463], ["O", 0.0213, 0.322, 0.9155], ["Be", 0.663, 0.1761, 0.6485], ["Nd", 0.6474, 0.4646, 0.6804], ["O", 0.0374, 0.0596, 0.7825], ["O", 0.5701, 0.7793, 0.8451], ["Nd", 0.0709, 0.8486, 0.7799], ["O", 0.4734, 0.483, 0.6505], ["Be", 0.8237, 0.6858, 0.8199], ["Be", 0.1725, 0.6859, 0.655], ["Nd", 0.2102, 0.1986, 0.9283], ["Nd", 0.3796, 0.7467, 0.8115], ["O", 0.1993, 0.6888, 0.6887], ["Be", 0.1014, 0.7684, 0.905], ["O", 0.0074, 0.982, 0.6471], ["O", 0.03, 0.4973, 0.96], ["Nd", 0.3967, 0.3468, 0.8098], ["O", 0.1244, 0.9452, 0.692], ["O", 0.7185, 0.0369, 0.7161], ["O", 0.2061, 0.0439, 0.7443], ["O", 0.7001, 0.9191, 0.9009], ["O", 0.8337, 0.5412, 0.8798], ["O", 0.438, 0.4847, 0.8535], ["Be", 0.5498, 0.6269, 0.8382], ["Nd", 0.4598, 0.2236, 0.7411], ["Nd", 0.9821, 0.5728, 0.7092], ["Nd", 0.0787, 0.3446, 0.7377], ["Nd", 0.4914, 0.1244, 0.9312], ["O", 0.714, 0.7173, 0.6949], ["O", 0.9775, 0.3593, 0.6943], ["O", 0.1117, 0.3122, 0.6493]]}, "structure_after_r2scan": {"lattice_angstrom": [[9.567, 5.524, 0.0], [-9.567, 5.524, 0.0], [0.0, 0.0, 46.213]], "sites_fractional": [["Ga", 0.0023, 0.5046, 0.6087], ["Ga", 0.1607, 0.8322, 0.6059], ["Ga", 0.9992, 0.9983, 0.6078], ["Ga", 0.1566, 0.331, 0.6098], ["Ga", 0.3301, 0.6719, 0.6044], ["Ga", 0.3307, 0.1676, 0.6055], ["Ga", 0.494, 0.4994, 0.6106], ["Ga", 0.6671, 0.8357, 0.609], ["Ga", 0.4944, 0.0018, 0.6077], ["Ga", 0.6656, 0.3387, 0.6069], ["Ga", 0.8284, 0.6678, 0.6078], ["Ga", 0.828, 0.1692, 0.6057], ["N", 0.1616, 0.6677, 0.5916], ["N", 0.329, 0.9988, 0.5928], ["N", 0.1625, 0.1689, 0.594], ["N", 0.3271, 0.4981, 0.5953], ["N", 0.5039, 0.84, 0.5937], ["N", 0.4988, 0.3381, 0.5938], ["N", 0.659, 0.6655, 0.5942], ["N", 0.8334, 0.0026, 0.5943], ["N", 0.6613, 0.1689, 0.5927], ["N", 0.8346, 0.5034, 0.5944], ["N", 0.994, 0.8324, 0.5927], ["N", 0.9962, 0.3356, 0.5938], ["Ga", 0.1652, 0.6665, 0.5503], ["Ga", 0.3331, 0.9995, 0.5508], ["Ga", 0.1655, 0.1673, 0.5514], ["Ga", 0.3327, 0.4987, 0.552], ["Ga", 0.5018, 0.8353, 0.5512], ["Ga", 0.5004, 0.335, 0.5513], ["Ga", 0.665, 0.6662, 0.5518], ["Ga", 0.8333, 0.9999, 0.5515], ["Ga", 0.6656, 0.1669, 0.5508], ["Ga", 0.8343, 0.5009, 0.5516], ["Ga", 0.9989, 0.833, 0.5509], ["Ga", 0.0003, 0.3344, 0.5514], ["N", 0.0, 0.5, 0.5371], ["N", 0.1667, 0.8333, 0.5371], ["N", 0.0, 0.0, 0.5371], ["N", 0.1667, 0.3333, 0.5371], ["N", 0.3333, 0.6667, 0.5371], ["N", 0.3333, 0.1667, 0.5371], ["N", 0.5, 0.5, 0.5371], ["N", 0.6667, 0.8333, 0.5371], ["N", 0.5, 0.0, 0.5371], ["N", 0.6667, 0.3333, 0.5371], ["N", 0.8333, 0.6667, 0.5371], ["N", 0.8333, 0.1667, 0.5371], ["Ga", 0.0, 0.5, 0.4947], ["Ga", 0.1667, 0.8333, 0.4947], ["Ga", 0.0, 0.0, 0.4947], ["Ga", 0.1667, 0.3333, 0.4947], ["Ga", 0.3333, 0.6667, 0.4947], ["Ga", 0.3333, 0.1667, 0.4947], ["Ga", 0.5, 0.5, 0.4947], ["Ga", 0.6667, 0.8333, 0.4947], ["Ga", 0.5, 0.0, 0.4947], ["Ga", 0.6667, 0.3333, 0.4947], ["Ga", 0.8333, 0.6667, 0.4947], ["Ga", 0.8333, 0.1667, 0.4947], ["N", 0.1667, 0.6667, 0.4809], ["N", 0.3333, 1.0, 0.4809], ["N", 0.1667, 0.1667, 0.4809], ["N", 0.3333, 0.5, 0.4809], ["N", 0.5, 0.8333, 0.4809], ["N", 0.5, 0.3333, 0.4809], ["N", 0.6667, 0.6667, 0.4809], ["N", 0.8333, 1.0, 0.4809], ["N", 0.6667, 0.1667, 0.4809], ["N", 0.8333, 0.5, 0.4809], ["N", 0.0, 0.8333, 0.4809], ["N", 1.0, 0.3333, 0.4809], ["Ga", 0.1667, 0.6667, 0.4385], ["Ga", 0.3333, 1.0, 0.4385], ["Ga", 0.1667, 0.1667, 0.4385], ["Ga", 0.3333, 0.5, 0.4385], ["Ga", 0.5, 0.8333, 0.4385], ["Ga", 0.5, 0.3333, 0.4385], ["Ga", 0.6667, 0.6667, 0.4385], ["Ga", 0.8333, 1.0, 0.4385], ["Ga", 0.6667, 0.1667, 0.4385], ["Ga", 0.8333, 0.5, 0.4385], ["Ga", 0.0, 0.8333, 0.4385], ["Ga", 1.0, 0.3333, 0.4385], ["N", 0.0, 0.5, 0.4247], ["N", 0.1667, 0.8333, 0.4247], ["N", 0.0, 0.0, 0.4247], ["N", 0.1667, 0.3333, 0.4247], ["N", 0.3333, 0.6667, 0.4247], ["N", 0.3333, 0.1667, 0.4247], ["N", 0.5, 0.5, 0.4247], ["N", 0.6667, 0.8333, 0.4247], ["N", 0.5, 0.0, 0.4247], ["N", 0.6667, 0.3333, 0.4247], ["N", 0.8333, 0.6667, 0.4247], ["N", 0.8333, 0.1667, 0.4247], ["Ga", 0.0, 0.5, 0.3823], ["Ga", 0.1667, 0.8333, 0.3823], ["Ga", 0.0, 0.0, 0.3823], ["Ga", 0.1667, 0.3333, 0.3823], ["Ga", 0.3333, 0.6667, 0.3823], ["Ga", 0.3333, 0.1667, 0.3823], ["Ga", 0.5, 0.5, 0.3823], ["Ga", 0.6667, 0.8333, 0.3823], ["Ga", 0.5, 0.0, 0.3823], ["Ga", 0.6667, 0.3333, 0.3823], ["Ga", 0.8333, 0.6667, 0.3823], ["Ga", 0.8333, 0.1667, 0.3823], ["N", 0.1667, 0.6667, 0.3685], ["N", 0.3333, 1.0, 0.3685], ["N", 0.1667, 0.1667, 0.3685], ["N", 0.3333, 0.5, 0.3685], ["N", 0.5, 0.8333, 0.3685], ["N", 0.5, 0.3333, 0.3685], ["N", 0.6667, 0.6667, 0.3685], ["N", 0.8333, 1.0, 0.3685], ["N", 0.6667, 0.1667, 0.3685], ["N", 0.8333, 0.5, 0.3685], ["N", 0.0, 0.8333, 0.3685], ["N", 1.0, 0.3333, 0.3685], ["H", 0.3333, 1.0, 0.3464], ["H", 0.1667, 0.1667, 0.3464], ["H", 0.3333, 0.5, 0.3464], ["H", 0.5, 0.8333, 0.3464], ["H", 0.6667, 0.6667, 0.3464], ["H", 0.6667, 0.1667, 0.3464], ["H", 0.8333, 0.5, 0.3464], ["H", 0.0, 0.8333, 0.3464], ["H", 1.0, 0.3333, 0.3464], ["Ga", 0.0043, 0.498, 0.9997], ["Ga", 0.166, 0.8274, 0.9993], ["Ga", 0.0062, 0.9967, 0.9983], ["Ga", 0.1694, 0.3321, 0.0029], ["Ga", 0.3321, 0.662, 0.0009], ["Ga", 0.3383, 0.164, 0.9994], ["Ga", 0.5006, 0.4994, 0.0011], ["Ga", 0.6744, 0.8313, 0.9995], ["Ga", 0.5054, 0.9931, 0.9988], ["Ga", 0.6708, 0.3315, 0.9953], ["Ga", 0.8376, 0.6662, 0.0009], ["Ga", 0.84, 0.171, 0.0], ["N", 0.1684, 0.6642, 0.0145], ["N", 0.3369, 0.9948, 0.0124], ["N", 0.1706, 0.164, 0.0134], ["N", 0.3353, 0.4989, 0.0154], ["N", 0.5041, 0.8271, 0.0132], ["N", 0.5057, 0.333, 0.0124], ["N", 0.6693, 0.6642, 0.0143], ["N", 0.8394, 0.001, 0.0126], ["N", 0.6688, 0.1652, 0.0124], ["N", 0.8355, 0.4963, 0.0122], ["N", 0.0039, 0.8331, 0.0145], ["N", 0.0041, 0.3345, 0.0153], ["Ga", 0.1665, 0.6664, 0.0563], ["Ga", 0.3336, 0.9989, 0.0553], ["Ga", 0.1669, 0.1656, 0.0559], ["Ga", 0.3337, 0.5004, 0.057], ["Ga", 0.5007, 0.8327, 0.0558], ["Ga", 0.5015, 0.3333, 0.0553], ["Ga", 0.667, 0.6667, 0.0563], ["Ga", 0.8346, 0.0004, 0.0554], ["Ga", 0.6668, 0.1671, 0.0551], ["Ga", 0.8331, 0.4987, 0.0552], ["Ga", 0.0008, 0.8338, 0.0562], ["Ga", 0.0003, 0.3339, 0.0568], ["N", 0.0, 0.5, 0.07], ["N", 0.1667, 0.8333, 0.07], ["N", 0.0, 0.0, 0.07], ["N", 0.1667, 0.3333, 0.07], ["N", 0.3333, 0.6667, 0.07], ["N", 0.3333, 0.1667, 0.07], ["N", 0.5, 0.5, 0.07], ["N", 0.6667, 0.8333, 0.07], ["N", 0.5, 0.0, 0.07], ["N", 0.6667, 0.3333, 0.07], ["N", 0.8333, 0.6667, 0.07], ["N", 0.8333, 0.1667, 0.07], ["Ga", 0.0, 0.5, 0.1124], ["Ga", 0.1667, 0.8333, 0.1124], ["Ga", 0.0, 0.0, 0.1124], ["Ga", 0.1667, 0.3333, 0.1124], ["Ga", 0.3333, 0.6667, 0.1124], ["Ga", 0.3333, 0.1667, 0.1124], ["Ga", 0.5, 0.5, 0.1124], ["Ga", 0.6667, 0.8333, 0.1124], ["Ga", 0.5, 0.0, 0.1124], ["Ga", 0.6667, 0.3333, 0.1124], ["Ga", 0.8333, 0.6667, 0.1124], ["Ga", 0.8333, 0.1667, 0.1124], ["N", 0.1667, 0.6667, 0.1263], ["N", 0.3333, 1.0, 0.1263], ["N", 0.1667, 0.1667, 0.1263], ["N", 0.3333, 0.5, 0.1263], ["N", 0.5, 0.8333, 0.1263], ["N", 0.5, 0.3333, 0.1263], ["N", 0.6667, 0.6667, 0.1263], ["N", 0.8333, 1.0, 0.1263], ["N", 0.6667, 0.1667, 0.1263], ["N", 0.8333, 0.5, 0.1263], ["N", 0.0, 0.8333, 0.1263], ["N", 1.0, 0.3333, 0.1263], ["Ga", 0.1667, 0.6667, 0.1686], ["Ga", 0.3333, 1.0, 0.1686], ["Ga", 0.1667, 0.1667, 0.1686], ["Ga", 0.3333, 0.5, 0.1686], ["Ga", 0.5, 0.8333, 0.1686], ["Ga", 0.5, 0.3333, 0.1686], ["Ga", 0.6667, 0.6667, 0.1686], ["Ga", 0.8333, 1.0, 0.1686], ["Ga", 0.6667, 0.1667, 0.1686], ["Ga", 0.8333, 0.5, 0.1686], ["Ga", 0.0, 0.8333, 0.1686], ["Ga", 1.0, 0.3333, 0.1686], ["N", 0.0, 0.5, 0.1824], ["N", 0.1667, 0.8333, 0.1824], ["N", 0.0, 0.0, 0.1824], ["N", 0.1667, 0.3333, 0.1824], ["N", 0.3333, 0.6667, 0.1824], ["N", 0.3333, 0.1667, 0.1824], ["N", 0.5, 0.5, 0.1824], ["N", 0.6667, 0.8333, 0.1824], ["N", 0.5, 0.0, 0.1824], ["N", 0.6667, 0.3333, 0.1824], ["N", 0.8333, 0.6667, 0.1824], ["N", 0.8333, 0.1667, 0.1824], ["Ga", 0.0, 0.5, 0.2248], ["Ga", 0.1667, 0.8333, 0.2248], ["Ga", 0.0, 0.0, 0.2248], ["Ga", 0.1667, 0.3333, 0.2248], ["Ga", 0.3333, 0.6667, 0.2248], ["Ga", 0.3333, 0.1667, 0.2248], ["Ga", 0.5, 0.5, 0.2248], ["Ga", 0.6667, 0.8333, 0.2248], ["Ga", 0.5, 0.0, 0.2248], ["Ga", 0.6667, 0.3333, 0.2248], ["Ga", 0.8333, 0.6667, 0.2248], ["Ga", 0.8333, 0.1667, 0.2248], ["N", 0.1667, 0.6667, 0.2386], ["N", 0.3333, 1.0, 0.2386], ["N", 0.1667, 0.1667, 0.2386], ["N", 0.3333, 0.5, 0.2386], ["N", 0.5, 0.8333, 0.2386], ["N", 0.5, 0.3333, 0.2386], ["N", 0.6667, 0.6667, 0.2386], ["N", 0.8333, 1.0, 0.2386], ["N", 0.6667, 0.1667, 0.2386], ["N", 0.8333, 0.5, 0.2386], ["N", 0.0, 0.8333, 0.2386], ["N", 1.0, 0.3333, 0.2386], ["H", 0.3333, 1.0, 0.2607], ["H", 0.1667, 0.1667, 0.2607], ["H", 0.3333, 0.5, 0.2607], ["H", 0.5, 0.8333, 0.2607], ["H", 0.6667, 0.6667, 0.2607], ["H", 0.6667, 0.1667, 0.2607], ["H", 0.8333, 0.5, 0.2607], ["H", 0.0, 0.8333, 0.2607], ["H", 1.0, 0.3333, 0.2607], ["O", 0.7982, 0.1715, 0.6458], ["O", 0.2865, 0.4704, 0.7062], ["O", 0.5422, 0.2493, 0.8319], ["O", 0.0197, 0.4976, 0.7561], ["O", 0.8871, 0.2102, 0.9614], ["Be", 0.7606, 0.7617, 0.6625], ["O", 0.7165, 0.2859, 0.7343], ["O", 0.6834, 0.8366, 0.6496], ["O", 0.645, 0.6284, 0.9179], ["O", 0.3454, 0.1613, 0.9596], ["O", 0.0467, 0.5247, 0.6484], ["Be", 0.4343, 0.1311, 0.6606], ["O", 0.1405, 0.8162, 0.6458], ["O", 0.1574, 0.7003, 0.8024], ["Be", 0.1524, 0.6496, 0.9477], ["O", 0.4276, 0.8976, 0.898], ["Nd", 0.8907, 0.0777, 0.6759], ["Be", 0.036, 0.3445, 0.95], ["Be", 0.9956, 0.8059, 0.9485], ["O", 0.1238, 0.7774, 0.9608], ["Be", 0.8097, 0.7285, 0.7255], ["O", 0.2985, 0.0709, 0.8111], ["O", 0.9715, 0.813, 0.8357], ["O", 0.3506, 0.478, 0.9175], ["O", 0.8545, 0.6355, 0.7909], ["O", 0.0334, 0.4037, 0.8412], ["Nd", 0.6043, 0.3925, 0.8707], ["O", 0.4782, 0.9749, 0.8258], ["Be", 0.1885, 0.1469, 0.7645], ["Nd", 0.8124, 0.3797, 0.7769], ["O", 0.4328, 0.1578, 0.6931], ["O", 0.8015, 0.6625, 0.6471], ["Nd", 0.0462, 0.6194, 0.8467], ["Be", 0.2811, 0.7747, 0.8854], ["O", 0.5134, 0.6035, 0.8008], ["Nd", 0.1878, 0.0395, 0.8594], ["Nd", 0.433, 0.6628, 0.6764], ["O", 0.5226, 0.023, 0.7358], ["O", 0.2897, 0.3079, 0.7646], ["Be", 0.7353, 0.5767, 0.7633], ["O", 0.499, 0.7731, 0.7202], ["O", 0.8069, 0.581, 0.7299], ["O", 0.3227, 0.7103, 0.6421], ["Nd", 0.881, 0.0492, 0.9296], ["Nd", 0.3004, 0.9103, 0.7122], ["O", 0.0421, 0.0535, 0.8941], ["O", 0.7087, 0.6214, 0.8413], ["O", 0.7124, 0.8701, 0.7952], ["Nd", 0.8617, 0.4071, 0.9195], ["Nd", 0.9901, 0.1997, 0.8186], ["Be", 0.312, 0.4958, 0.9517], ["Be", 0.0816, 0.9934, 0.7208], ["Be", 0.4998, 0.5255, 0.9296], ["Be", 0.0516, 0.4006, 0.6648], ["O", 0.3677, 0.1941, 0.8948], ["Nd", 0.8214, 0.7832, 0.8806], ["O", 0.0219, 0.9835, 0.9579], ["O", 0.6672, 0.2256, 0.8948], ["O", 0.6912, 0.6951, 0.756], ["Be", 0.7082, 0.894, 0.8274], ["O", 0.1971, 0.2493, 0.8405], ["O", 0.6118, 0.4195, 0.7729], ["Be", 0.677, 0.1379, 0.7283], ["O", 0.8959, 0.2152, 0.774], ["O", 0.6957, 0.8253, 0.9589], ["O", 0.6744, 0.3212, 0.955], ["Be", 0.1615, 0.6383, 0.7691], ["O", 0.8061, 0.0321, 0.842], ["O", 0.9796, 0.7873, 0.9147], ["O", 0.1549, 0.6651, 0.913], ["Be", 0.4421, 0.0916, 0.8212], ["Be", 0.7216, 0.7029, 0.9476], ["Be", 0.089, 0.9114, 0.6611], ["O", 0.3027, 0.6381, 0.96], ["O", 0.5163, 0.9683, 0.9592], ["Be", 0.6477, 0.7183, 0.7863], ["O", 0.2755, 0.6639, 0.8603], ["Nd", 0.6187, 0.0232, 0.8671], ["O", 0.2809, 0.5953, 0.7697], ["O", 0.1782, 0.3526, 0.9624], ["O", 0.1607, 0.757, 0.7471], ["Nd", 0.8469, 0.9863, 0.7558], ["O", 0.0568, 0.1324, 0.7152], ["O", 0.5127, 0.0557, 0.6476], ["O", 0.8407, 0.691, 0.9616], ["O", 0.4704, 0.5202, 0.9623], ["O", 0.1765, 0.8296, 0.8755], ["O", 0.4854, 0.4094, 0.7131], ["Nd", 0.5009, 0.7909, 0.9302], ["Nd", 0.2223, 0.4336, 0.8722], ["Nd", 0.4444, 0.5583, 0.7456], ["O", 0.9494, 0.8671, 0.7373], ["Nd", 0.2835, 0.2729, 0.6825], ["O", 0.331, 0.1624, 0.6447], ["Be", 0.5762, 0.9255, 0.724], ["O", 0.6681, 0.325, 0.6477], ["O", 0.0237, 0.3129, 0.9153], ["Be", 0.6662, 0.1839, 0.6496], ["Nd", 0.6633, 0.4855, 0.6808], ["O", 0.053, 0.0737, 0.7826], ["O", 0.5875, 0.779, 0.8452], ["Nd", 0.089, 0.8607, 0.7821], ["O", 0.4783, 0.4897, 0.6519], ["Be", 0.8381, 0.6889, 0.8211], ["Be", 0.1812, 0.6944, 0.6559], ["Nd", 0.2154, 0.2004, 0.9284], ["Nd", 0.3852, 0.738, 0.8138], ["O", 0.2148, 0.7045, 0.6893], ["Be", 0.095, 0.7629, 0.9042], ["O", 0.0006, 0.9778, 0.648], ["O", 0.0283, 0.4908, 0.9592], ["Nd", 0.4054, 0.3431, 0.8105], ["O", 0.1271, 0.9468, 0.6928], ["O", 0.7355, 0.0409, 0.7169], ["O", 0.2248, 0.0531, 0.7449], ["O", 0.7042, 0.9149, 0.9006], ["O", 0.844, 0.5271, 0.8797], ["O", 0.4476, 0.4825, 0.8528], ["Be", 0.5633, 0.6242, 0.8375], ["Nd", 0.479, 0.2372, 0.7407], ["Nd", 0.0047, 0.5783, 0.7119], ["Nd", 0.0982, 0.3489, 0.7392], ["Nd", 0.4927, 0.1241, 0.9304], ["O", 0.7424, 0.7335, 0.6953], ["O", 0.9939, 0.3642, 0.6963], ["O", 0.1162, 0.3107, 0.6506]]}, "definitions": "The barrier for holes is the channel's valence edge less the insulator's, and that for electrons is the insulator's conduction edge less the channel's. By our own rule, the glass's valence edge passes over one filled level for every 20 anions, which in oxides usually puts it 0.2 to 0.7 eV under the highest, and with nitrogen can put it further. Its conduction edge passes over up to as many empty levels that are spread over fewer than ten atoms.", "run_times": ["r²SCAN and HSE06 on the channel's crystal in our DFT code (4 atoms): 11 s on 16 vCPUs (Intel Xeon).", "melt, quench and vibrations of the glass with PET-MAD, 6 runs (117 atoms): 1,978 to 2,668 s each on 4 vCPUs (AMD EPYC).", "r²SCAN relaxation of the glass in our DFT code, 6 runs (117 atoms): 189 to 383 s each on 16 vCPUs (AMD EPYC, Intel Xeon).", "levels of the glass in our DFT code, once with HSE06 and twice with dielectric-dependent PBE0, 6 runs (117 atoms): 188 to 441 s each on 16 vCPUs (AMD EPYC, Intel Xeon).", "melt and quench of the insulator on the channel with PET-MAD, 10 runs (294 atoms): 1,024 to 3,046 s each on 16 vCPUs (AMD EPYC).", "r²SCAN relaxation of the stack in our DFT code, 10 runs (384 atoms): 385 to 905 s each on 16 vCPUs (AMD EPYC, Intel Xeon)."]}